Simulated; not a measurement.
{"formula": "Ca3WO6", "space_group": "P2_1/c", "property": "core-level shift in X-ray photoemission", "of": {"line": "W 4f", "reference": "tungsten, in space group 229"}, "method": {"name": "r²SCAN without spin–orbit coupling, with a core electron taken out of one atom in a supercell of 80 atoms, and the valence electrons relaxed (ΔSCF). Our own script subtracts the reference crystal's result", "program": "VASP 6.6.1, with our DFT code and pydefect 0.10.1 for a charged supercell's images", "known_error": "In our tests on 16 lines of oxides with a gap, 11 shifts were 0.4 to 1.5 eV above the measured ones, by 1.1 on average, and the others, which were Ti's and those of the narrow-gap Bi₂O₂Se, were up to 0.8 below them."}, "notes": ["The hole leaves the supercell charged. The screening part includes a correction of +0.51 eV for its periodic images, with the electrons' permittivity of 3.9 to 4.1 that our DFT code gives in r²SCAN.", "Counted from the valence band's top, as the known error's measurements of such crystals are too, a shift tells as much of that top as of the atom's charge. Counted from the Fermi level, as most spectra are, the line would lie higher by up to that top's real distance from the conduction band. The top is r²SCAN's, whose error differs between kinds of state, so a small shift between two crystals with unlike tops may be the functional's.", "A positive shift is a higher binding energy than the reference's. The initial-state part is from the level's depth in the ground state, and the screening part is positive where the hole is screened less well than in the reference. Satellites, vibrations and surfaces are left out.", "The level's depth is from the crystal's own cell, and the screening part from two runs of the supercell with the same settings, with the hole and without. There the hole's atom is a species of its own, and the others may have softer PAW files.", "The reference was calculated at its measured structure.", "The remaining notes are on the crystal's structure and ground state.", "A real form can lie above another if it is made at high pressure or temperature. DFT can also misrank two forms, as r²SCAN puts rutile above anatase, and hcp Co above bcc.", "In a wide-gap oxide of Ti, V, Nb, Ta, Mo or W, the gap in r²SCAN is typically 0 to 15% below the measured edge of absorption, by our tests."], "caution": "The crystal's structure or ground state is in some doubt; see the notes after the results.", "values": {"binding_energy_from_the_valence_band_top_eV": 33.02, "binding_energy_shift_eV": 1.62, "initial_state_part_eV": 0.03, "screening_part_eV": 1.59, "counted_from": "the valence band's top", "reference_counted_from": "the Fermi level"}, "structure": {"cell": {"a": 5.527, "b": 5.814, "c": 9.692, "beta": 124.47}, "sites": [["Ca", "2a", 0, 0, 0], ["Ca", "4e", 0.2265, 0.0585, 0.7431], ["W", "2d", 0.5, 0, 0.5], ["O", "4e", 0.1658, 0.1754, 0.4497], ["O", "4e", 0.2609, 0.7251, 0.4279], ["O", "4e", 0.3911, 0.0546, 0.2753]], "relaxed_in": "r²SCAN", "starting_structure": "a measured one from the Crystallography Open Database"}, "ground_state": {"method": "r²SCAN", "program": "our DFT code", "energy_above_hull_meV_per_atom": 8, "magnetic_order": "none"}, "notes_on_the_results": {"notes": ["The remaining notes are on the crystal's structure and ground state.", "The crystal lies 8 meV per atom above another structure of this formula, one from the Materials Project in space group R-3."]}, "run_times": {"this_property": ["Our DFT code, r²SCAN DFPT permittivity and Born charges with their ground state (20 atoms, 36 k-points, 144-point k-mesh for the field's response in a reduced basis): 1.9 min on 16 vCPUs (AMD EPYC).", "pydefect, image-charge correction: 2 s on 4 vCPUs (AMD EPYC).", "Its runs, timed or not, include those on its reference."]}}